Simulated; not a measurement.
{"formula": "Hg2SeO2F2", "space_group": "P2/c", "property": "relaxed structure and formation energy", "method": {"name": "r²SCAN+rVV10", "program": "dft", "known_error": "On crystals of molecules or chains in our tests, it missed measured formation enthalpies by 0.07 eV per atom and volumes by 3% on average. Its competing phases and elements may have used any of our builds. Put on one zero, their energies agreed within 0.13 meV per atom in nine of ten, but about one magnetic run in fifty ended in another state."}, "notes": ["The values with spin–orbit coupling rest on a further run, with no atom moved. All the others leave it out.", "The hull is built from a list of measured and predicted phases of these elements, in the same method. Most of those were relaxed by a learned potential and then loosely by DFT, which in a few left the potential's cell as it was.", "Our list of phases has no other structure of this formula, so none was compared.", "The gap in r²SCAN+rVV10 is typically 20 to 30% too narrow, by our tests."], "structure": {"cell": {"a": 6.556, "b": 4.712, "c": 7.858, "beta": 92.67}, "sites": [["Hg", "4g", 0.3259, 0.0913, 0.0351], ["Se", "2e", 0, 0.4681, 0.25], ["O", "4g", 0.027, 0.2365, 0.0872], ["F", "4g", 0.2918, 0.4695, 0.2988]], "relaxed_in": "r²SCAN+rVV10", "before_relaxation": {"source": "a calculated one, made by putting other elements into a structure from the Materials Project or the Crystallography Open Database and relaxing it with the learned potential PET-OMat", "space_group": "P2/c", "cell": {"a": 6.667, "b": 4.864, "c": 8.88, "beta": 91.95}, "sites": [["Hg", "4g", 0.3302, 0.0955, 0.0412], ["Se", "2e", 0, 0.4449, 0.25], ["O", "4g", 0.0343, 0.2233, 0.1007], ["F", "4g", 0.2869, 0.4522, 0.3023]]}}, "values": {"formation_energy_eV_per_atom": -1.082, "energy_above_hull_meV_per_atom": 27, "cohesive_energy_eV_per_atom": 2.75, "band_gap_eV": 3.55, "gap_is_direct": false, "least_direct_gap_eV": 3.59, "density_g_per_cm3": 7.53, "volume_Å3_per_atom": 17.32, "magnetic_order": "none", "formation_energy_with_spin_orbit_eV_per_atom": -1.074, "band_gap_with_spin_orbit_eV": 3.57, "least_direct_gap_with_spin_orbit_eV": 3.6, "dimensions_of_bonding": 1, "is_polar": false, "nearest_neighbours_Å": {"Se–O": 1.7, "Se–F": 1.93, "Hg–O": 2.13}, "neighbours": {"Hg": "1 O at 2.13 Å, 1 Hg at 2.52 Å and 2 F at 2.75 and 2.78 Å [HgOF₂, with angles of 63, 81 and 91°; 2 more F at 3.23 to 3.29 Å]", "Se": "2 O at 1.70 Å (100° apart) and 2 F at 1.93 Å", "O": "1 Se at 1.70 Å and 1 Hg at 2.13 Å (Se–O–Hg 119°)", "F": "1 Se at 1.93 Å and 2 Hg at 2.75 and 2.78 Å"}, "lowest_mixture_of_other_formulas": [{"formula": "HgF", "space_group": "I4/mmm", "share_of_atoms": 0.571, "formation_energy_eV_per_atom": -1.377, "structure_is_from": "the Materials Project"}, {"formula": "SeO2", "space_group": "P4_2/mbc", "share_of_atoms": 0.429, "formation_energy_eV_per_atom": -0.753, "structure_is_from": "the Materials Project"}], "energy_above_that_mixture_meV_per_atom": 27}, "notes_on_the_results": {"notes": ["DFT reaches this structure both by itself and after a learned potential has taken the relaxation's first steps. No distortion of lower symmetry was looked for, except any that an order of spins or orbitals brings, so the crystal may be unstable against one.", "Through its 1 O and 2 F, Hg shares an edge with 1 Se, and corners with 2 Hg (Hg–F–Hg 168°) and 1 Se. Through its 2 O and 2 F, Se shares edges with 2 Hg, and corners with 2 Hg.", "The strongest bonds, judged by their lengths, form chains, and the shortest contact between those is O–O at 2.63 Å.", "The formation energy is relative to solid Hg, trigonal Se, O₂ molecules and F₂ molecules.", "No moments survive from a start with parallel spins.", "The band gap is indirect, from the zone-boundary point k = (0.5, 0.5, 0) to a point near k = (0.45, 0, 0.32). The least direct gap lies at the zone-boundary point k = (0.5, 0.5, 0). Here k is in the reciprocal axes of the conventional cell."]}, "run_times": {"relaxation_and_ground_state": ["r²SCAN+rVV10 single point, 3 runs (14 atoms): from 15 s (24 k-points) to 26 s (48 k-points, spin-polarised) on 4 vCPUs (Intel Xeon), summing to 66 s.", "r²SCAN+rVV10 relaxation, 3 runs (14 atoms): from 6 s (24 k-points, 7 steps) to 9 s (168 k-points, 2 steps) on 16 vCPUs (AMD EPYC), summing to 24 s.", "r²SCAN+rVV10 relaxation (14 atoms, 24 k-points, 6 steps): 36 s on 4 vCPUs (Intel Xeon).", "r²SCAN+rVV10 single point with band energies, 2 runs (14 atoms, 48 k-points): 6 s (bands at 31 k-points) and 9 s (bands at 98 k-points) on 16 vCPUs (AMD EPYC).", "r²SCAN+rVV10 single point with band energies (14 atoms, 48 k-points, bands at 10 k-points): 24 s on 4 vCPUs (Intel Xeon).", "r²SCAN+rVV10+SOC single point with band energies (14 atoms, 24 k-points, bands at 12 k-points): 9 s on 16 vCPUs (AMD EPYC).", "Together these used 21 vCPU-minutes."]}}